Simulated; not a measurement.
{"formula": "HfCo6Si4", "space_group": "P-6m2", "property": "relaxed structure and formation energy", "method": {"name": "r²SCAN", "program": "dft", "known_error": "On magnetic metals in our tests, it missed measured formation enthalpies by 0.08 eV per atom and volumes by 2% on average. Its competing phases and elements may have used any of our builds. Put on one zero, their energies agreed within 0.13 meV per atom in nine of ten, but about one magnetic run in fifty ended in another state."}, "notes": ["A learned potential took the relaxation's first steps, and DFT finished it. No distortion of lower symmetry was looked for, except any that an order of spins or orbitals brings, so the crystal may be unstable against one.", "The values with spin–orbit coupling rest on a further run, with no atom moved and the spins started along c. All the others leave it out.", "The hull is built from a list of measured and predicted phases of these elements, in the same method. Most of those were relaxed by a learned potential and then loosely by DFT, which in a few left the potential's cell as it was.", "In our tests the cohesive energies of 22 transition metals missed by 0.4 eV per atom on average, and a compound carries its elements' errors in proportion.", "The states at the Fermi level are averaged over about 0.1 eV.", "A label such as Co1 counts that element's sites, in the structure's order.", "The formation energy is relative to hcp Hf, ferromagnetic fcc Co (lower in r²SCAN than its usual form) and diamond Si.", "Our list of phases has no other structure of this formula, so none was compared.", "r²SCAN puts the magnetic metals Cr, Fe and Co too low in energy beside many of their compounds, so one that has been made can seem unstable, most of all where that element is among its competing phases. In our tests, the formation energies of CoSb, Co₂P, Zr₂Co, HfCo₂, FeGe, FeSi and Cr₃Si lay about 0.1 to 0.2 eV per atom above measured ones, but those of Pt's alloys with Cr or Fe (CrPt₃, FePt, FePt₃ and Fe₃Pt) lay about as far below.", "r²SCAN can give a metal moments that are too large, or that the real one lacks, and can choose the wrong order."], "values": {"formation_energy_eV_per_atom": -0.504, "energy_above_hull_meV_per_atom": 9, "cohesive_energy_eV_per_atom": 5.36, "band_gap_eV": 0.0, "states_at_fermi_level_per_eV_per_atom": 0.39, "unenhanced_sommerfeld_coefficient_mJ_per_K2_per_mol_of_atoms": 0.92, "density_g_per_cm3": 8.36, "volume_Å3_per_atom": 11.64, "magnetic_order": "antiferromagnetic", "kind_of_order_is_decided_in_this_method": true, "net_moment_μB_per_formula_unit": 0.0, "formation_energy_with_spin_orbit_eV_per_atom": -0.503, "band_gap_with_spin_orbit_eV": 0.0, "states_at_fermi_level_with_spin_orbit_per_eV_per_atom": 0.39, "dimensions_of_bonding": 3, "is_polar": false, "nearest_neighbours_Å": {"Co–Si": 2.24, "Hf–Si": 2.83}, "neighbours": {"Hf": "6 Si at 2.83 Å, 12 Co (6 at 2.88 and 6 at 3.26 Å) and 2 Hf at 3.53 Å", "Co1": "5 Si (1 at 2.25 and 4 at 2.32 Å), 6 Co (2 at 2.58 and 4 at 2.65 Å) and 2 Hf at 3.26 Å", "Co2": "4 Si (2 at 2.24 and 2 at 2.30 Å), 6 Co (2 at 2.54 and 4 at 2.65 Å) and 2 Hf at 2.88 Å [distorted cuboctahedron]", "Si1": "9 Co (3 at 2.25 and 6 at 2.30 Å) [tricapped trigonal prism]", "Si2": "6 Co (2 at 2.24 and 4 at 2.32 Å), 2 Si at 2.64 Å and 2 Hf at 2.83 Å"}, "lowest_mixture_of_other_formulas": [{"formula": "CoSi", "space_group": "P2_13", "share_of_atoms": 0.47, "formation_energy_eV_per_atom": -0.479, "structure_is_from": "the Materials Project"}, {"formula": "Hf6Co16Si7", "space_group": "Fm-3m", "share_of_atoms": 0.439, "formation_energy_eV_per_atom": -0.605, "structure_is_from": "the Materials Project"}, {"formula": "Co3Si", "space_group": "Fm-3m", "share_of_atoms": 0.091, "formation_energy_eV_per_atom": -0.24, "structure_is_by_analogy": true}], "energy_above_that_mixture_meV_per_atom": 9}, "structure": {"cell": {"a": 6.472, "c": 3.53}, "sites": [["Hf", "1a", 0, 0, 0], ["Co", "3j", 0.5339, 0.4661, 0], ["Co", "3k", 0.2025, 0.7975, 0.5], ["Si", "1c", "1/3", "2/3", 0], ["Si", "3k", 0.8029, 0.1971, 0.5]], "relaxed_in": "r²SCAN", "before_relaxation": {"source": "a guess, made by putting other elements into a structure that a learned potential had relaxed, and scaling its cell", "space_group": "P-6m2", "cell": {"a": 6.601, "c": 3.493}, "sites": [["Hf", "1a", 0, 0, 0], ["Co", "3j", 0.5328, 0.4672, 0], ["Co", "3k", 0.1937, 0.8063, 0.5], ["Si", "1c", "1/3", "2/3", 0], ["Si", "3k", 0.8024, 0.1976, 0.5]]}}, "run_times": {"relaxation_and_ground_state": ["The learned potential PET-OMat, first guess at the structure, which DFT may not use (11 atoms): 10 s on 4 vCPUs (AMD EPYC).", "r²SCAN single point, 11 runs (11 atoms): from 11 s (360 k-points, light settings) to 55 s (360 k-points, spin-polarised, light settings) on 4 vCPUs (AMD EPYC), summing to 6.9 min.", "r²SCAN single point, 6 runs (spin-polarised): from 20 s (11 atoms, 896 k-points) to 40 s (22 atoms, 448 k-points) on 16 vCPUs (AMD EPYC), summing to 2.9 min.", "r²SCAN relaxation, 2 runs (spin-polarised): 18 s (11 atoms, 396 k-points, 6 steps) and 48 s (22 atoms, 6×6×6 k-mesh, 5 steps) on 16 vCPUs (AMD EPYC).", "r²SCAN single point with band energies (22 atoms, 448 k-points, bands at 92 k-points, spin-polarised): 67 s on 16 vCPUs (AMD EPYC).", "r²SCAN single point with density of states (22 atoms, 100 k-points, 800-point k-mesh for the density of states, spin-polarised): 34 s on 16 vCPUs (AMD EPYC).", "r²SCAN+SOC single point with density of states (22 atoms, 100 k-points, 800-point k-mesh for the density of states): 71 s on 16 vCPUs (AMD EPYC).", "Together these used 2.3 vCPU-hours."]}}